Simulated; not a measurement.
{"formula": "Mg2TiPt9", "space_group": "P4/mmm", "property": "Bader charges", "method": {"name": "r²SCAN, with Bader's analysis of the density", "program": "our DFT code", "known_error": "In our tests on over 100 crystals, our DFT code's and VASP's mean charges of an element differed by 0.01 e in the median, and by about 0.3 e at most, in perchlorates, where our DFT code's match a calculation with all the electrons."}, "notes": ["Sites are numbered by element in the order of the structure's list, and are given only where an element's atoms differ by 0.05 e or more.", "A Bader charge is not an oxidation state: in a salt it's usually smaller, and in an alloy it also counts how the atoms share the space.", "Our own script averages the atoms' charges, and gives any maximum of the density on a bond between two like atoms of a non-metal or metalloid to those atoms.", "Electrons between the atoms, as in an electride, count as an atom's unless the density has a maximum there.", "The values leave out spin–orbit coupling."], "structure": {"cell": {"a": 3.924, "c": 11.758}, "sites": [["Mg", "2g", 0, 0, 0.3351], ["Ti", "1a", 0, 0, 0], ["Pt", "1c", 0.5, 0.5, 0], ["Pt", "2e", 0, 0.5, 0.5], ["Pt", "2h", 0.5, 0.5, 0.3318], ["Pt", "4i", 0, 0.5, 0.1628]], "relaxed_in": "r²SCAN", "starting_structure": "a calculated one from the Alexandria database"}, "values": {"mean_charges_e": {"Mg": 1.66, "Ti": 1.7, "Pt": -0.56}, "charges_of_unlike_sites_e": {"Pt1": -0.5, "Pt2": -0.57, "Pt3": -0.59, "Pt4": -0.55}, "mean_basin_volumes_Å3": {"Mg": 4.9, "Ti": 8.6, "Pt": 18.1}}, "ground_state": {"method": "r²SCAN", "program": "our DFT code", "energy_above_hull_meV_per_atom": 4, "magnetic_order": "none"}, "run_times": {"this_property": ["Our DFT code, r²SCAN single point with Bader charges (12 atoms, 486 k-points): 35 s on 4 vCPUs (AMD EPYC)."]}}